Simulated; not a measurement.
{"formula": "TlPbIrO4", "space_group": "Imma", "property": "plasma frequency and Fermi velocity", "method": {"name": "r²SCAN", "program": "The DFT code and BoltzTraP2 26.3.1", "known_error": "In our tests on 28 metals, its plasma frequencies missed the measured ones by 13% in the median and were mostly too high, most of all in the magnets Fe and FeSn, at 1.7 and 2.6 times the measured."}, "notes": ["The sums over the Fermi surface are at 300 K, without spin–orbit coupling. The plasma frequency is Drude's, unscreened. All electrons are taken to have one mean free path λ, which isn't calculated. Correlations that make electrons heavier are left out."], "caution": "Some of these results are doubtful; see the notes after them.", "structure": {"cell": {"a": 6.35, "b": 7.53, "c": 9.365}, "sites": [["Tl", "4e", 0, 0.25, 0.644], ["Pb", "4a", 0, 0, 0], ["Ir", "4c", 0.25, 0.25, 0.25], ["O", "8h", 0, 0.0856, 0.2465], ["O", "8i", 0.2357, 0.25, 0.0398]], "relaxed_in": "r²SCAN", "starting_structure": "a calculated one from the Alexandria database"}, "values": {"plasma_frequency_eV": 1.13, "rms_fermi_velocity_1e5_m_per_s": 2.73, "resistivity_times_mean_free_path_1e-16_ohm_m2": 122, "lowest_plasma_frequency_eV": 0.76, "highest_plasma_frequency_eV": 1.47, "resistivity_times_mean_free_path_along_best_axis_1e-16_ohm_m2": 75.1, "resistivity_times_mean_free_path_along_worst_axis_1e-16_ohm_m2": 222}, "ground_state": {"method": "r²SCAN", "program": "dft", "energy_above_hull_meV_per_atom": 90, "magnetic_order": "none"}, "notes_on_the_results": {"notes": ["The plasma frequency is 1.47 eV along c, 1.05 along b and 0.76 along a, with a root mean square of 1.13. On their own k-mesh, these sums have 0.11 states per eV and atom at the Fermi level.", "The resistivity times λ is 75.1 × 10⁻¹⁶ Ω m² along c, 147 along b and 222 along a, with a harmonic mean of 122.", "A check of the slopes at some points suggests that the interpolation makes the plasma frequency about 4% too low.", "In this method it has few carriers, whose number rests on a slight overlap of the bands, so these figures are only rough.", "The remaining notes are on the crystal's structure and ground state.", "The ground state's bands, in r²SCAN, touch or overlap only slightly, and that functional can close a real gap."]}, "run_times": {"this_property": ["r²SCAN single point with band energies, 17 runs (14 atoms, 6×6×6 k-mesh): from 10 s (bands at 72 k-points) to 85 s (bands at 1,417 k-points) on 16 vCPUs, summing to 11 min.", "BoltzTraP2, band interpolation and Boltzmann transport, 5 runs (14 atoms, 6 bands): from 3 s (407 irreducible k-points) to 62 s (2,902 irreducible k-points) on 4 vCPUs (AMD EPYC), summing to 85 s.", "BoltzTraP2, band interpolation and Boltzmann transport (14 atoms, 6 bands, 8,498 irreducible k-points): 3.4 min on 32 vCPUs (AMD EPYC).", "Together these used 4.8 vCPU-hours."]}}